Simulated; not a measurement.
{"material": "Mo(110) on Mo₂C(101) (ζ-Fe₂N structure)", "family": "metal films on conducting carbides and nitrides", "design": {"metal": "Mo(110)", "substrate": "Mo2C(101)"}, "interface": "Mo(110) on Mo₂C(101) (ζ-Fe₂N structure)", "metal_structure": "bcc", "model": "A clean film on a clean face, at 0 K. It is strained to a common cell with at least six of its atoms to a layer, and never to a smaller one or a multiple of that, even where the two lattices match, so it usually meets the face at many different sites. The work of adhesion is the work to part them, or twice the metal's surface energy if that is less. The contact angle follows from it by the Young–Dupré equation.", "method": "r²SCAN+rVV10 with PAW, in the DFT code. The learned potential PET-MAD searched for the face's reconstruction and the film's placing, and DFT relaxed the lowest that it found, with the ceramic's lower half held and the film's outer layers rigid. There is no dipole correction. The search had left different reconstructions on the slab's top and its underside, and the film was laid on each. The first is the top's, and the second is the underside's, copied to the top. The work is counted from the more stable interface, which is the first, to the lower of the two bare slabs and of the two free films. The structures, the distances and the work before the sides relax are that interface's. The ceramic's surface energy is that of a slab with the lower of those two reconstructions on both sides, by r²SCAN+rVV10, with its own PAW datasets and a smooth cutoff centred on 450 eV. Each material's crystal, the ceramic's surface energy and the metal's were calculated once beforehand, and aren't among this design's timed runs. The crystals are from the DFT code, and a surface energy whose method isn't given above is from the DFT code.", "check_against_measurements": {"summary": "The work of adhesion was compared with published wetting, mostly read at second hand (Samsonov 1980, Xiao 1996, Nicholas 1998, Frage 2002, and others). Nearly all is of liquid drops, whose works were divided by 0.78, the median ratio of the liquids' measured tensions to the calculated surface energies. Only six pairs on these crystals were scored, too few for a verdict. Changes between Ag, Cu, Co and Ni on TiN were 0.89 J/m² off, against 1.68 for predicting none. The one change of substrate was 2.7 J/m² off, against a single doubtful angle for Co on ZrN, so the least change is supported only for a change of metal. On TiN and TiC, Ag, Cu, Co and Sn came out 0.5 to 1.2 J/m² too high. Pairs that reacted in the laboratory or were disputed were left out, though some are allowed here, such as Co on TiC. The angle was not scored, and the height is unchecked. Those six are all on the rock salt structure. Two that were found later, Cu on Mo₂C and Ag on Ti₂SnC, were missed by 0.1 and 0.2 J/m². The second was calculated to wet fully, so its value is just twice silver's surface energy. The other structures are unchecked, as are films of Sb, Bi and compounds.", "properties": {"work of adhesion": {"bar": "missed, with an error in a change of 1.30 J/m² where at most 0.45 was allowed, on 4 independent changes where 8 were needed", "least_change_taken_as_resolved": "1.5 J/m²"}}}, "caution": "Some of these results are doubtful; see the notes after them.", "work_of_adhesion_J_per_m2": 4.45, "work_to_part_J_per_m2": 4.45, "work_to_part_before_sides_relax_J_per_m2": 5.49, "work_to_part_by_PET_MAD_J_per_m2": null, "given_back_as_sides_relax_J_per_m2": null, "contact_angle_degrees": 71, "metal_surface_energy_J_per_m2": 3.37, "ceramic_surface_energy_mean_of_both_faces_J_per_m2": 3.02, "first_layer_above_highest_ceramic_atom_angstrom": 1.6, "first_layer_to_nearest_ceramic_atom": {"Mo–Mo": {"least_angstrom": 2.4, "mean_angstrom": 2.72, "film_atoms": 12, "film_atoms_near_the_least": 7, "near_means_within_angstrom": 0.35}, "Mo–C": {"least_angstrom": 2.13, "mean_angstrom": 2.69, "film_atoms": 12, "film_atoms_near_the_least": 7, "near_means_within_angstrom": 0.35}}, "in_the_top_angstrom_of_a_cell_of_the_bare_face": "2 C and 4 Mo, for the reconstruction under the film", "area_angstrom2": 84.8, "film_principal_strains": [0.0527, -0.0393], "angle_as_laid_between_film_shortest_in_plane_bond_and_face_shortest_repeat_degrees": 57.2, "k_mesh": [4, 2, 1], "crystals": ["Mo₂C is indexed in Pbcn, with a = 4.718 Å, b = 6.040 Å, c = 5.197 Å, as DFT relaxed it. It started from the Materials Project's entry mp-1552, which PET-MAD relaxed first."], "structure_relaxed_by_PET_MAD": {"cell_angstrom": [[0.0, 6.04, 0.0], [-14.039, 0.0, 0.0], [0.0, 0.0, 28.742]], "elements": ["Mo", "Mo", "Mo", "Mo", "C", "C", "C", "C", "Mo", "Mo", "Mo", "Mo", "Mo", "Mo", "Mo", "Mo", "C", "C", "C", "C", "Mo", "Mo", "Mo", "Mo", "Mo", "Mo", "Mo", "Mo", "C", "C", "C", "C", "Mo", "Mo", "Mo", "Mo", "Mo", "Mo", "Mo", "Mo", "C", "C", "C", "C", "Mo", "Mo", "Mo", "Mo", "Mo", "Mo", "Mo", "Mo", "C", "C", "C", "C", "Mo", "Mo", "Mo", "Mo", "Mo", "Mo", "Mo", "Mo", "C", "C", "C", "C", "Mo", "Mo", "Mo", "Mo", "Mo", "Mo", "Mo", "Mo", "Mo", "Mo", "Mo", "Mo", "Mo", "Mo", "Mo", "Mo", "Mo", "Mo", "Mo", "Mo", "Mo", "Mo", "Mo", "Mo", "Mo", "Mo", "Mo", "Mo", "Mo", "Mo", "Mo", "Mo", "Mo", "Mo", "Mo", "Mo", "Mo", "Mo", "Mo", "Mo", "Mo", "Mo", "Mo", "Mo", "Mo", "Mo", "Mo", "Mo", "Mo", "Mo", "Mo", "Mo"], "positions_angstrom": [[-6.094, 3.778, 5.5], [-13.114, 3.778, 5.5], [-6.236, 0.759, 5.655], [-13.255, 0.759, 5.655], [-1.283, 0.702, 5.688], [-8.303, 0.702, 5.688], [-4.729, 2.273, 5.515], [-11.748, 2.273, 5.515], [-3.352, 0.756, 6.053], [-10.371, 0.756, 6.053], [-3.399, 3.776, 6.266], [-10.419, 3.776, 6.266], [-1.224, 2.31, 7.119], [-8.244, 2.31, 7.119], [-1.192, 5.34, 7.238], [-8.212, 5.34, 7.238], [-4.725, 5.299, 5.513], [-11.745, 5.299, 5.513], [-6.771, 3.784, 7.381], [-13.79, 3.784, 7.381], [-5.303, 5.31, 7.677], [-12.323, 5.31, 7.677], [-5.309, 2.242, 7.677], [-12.329, 2.242, 7.677], [-3.107, 3.813, 8.815], [-10.127, 3.813, 8.815], [-3.076, 0.716, 8.804], [-10.096, 0.716, 8.804], [-5.149, 0.739, 9.147], [-12.168, 0.739, 9.147], [-1.639, 2.281, 9.147], [-8.659, 2.281, 9.147], [-0.207, 0.736, 9.407], [-7.227, 0.736, 9.407], [-0.174, 3.756, 9.443], [-7.194, 3.756, 9.443], [-4.976, 2.274, 10.627], [-12.04, 2.322, 10.544], [-4.974, 5.305, 10.642], [-12.015, 5.336, 10.627], [-0.069, 5.284, 10.914], [-7.064, 5.259, 10.868], [-3.56, 3.785, 10.966], [-10.584, 3.786, 10.892], [-2.139, 5.316, 11.221], [-9.138, 5.296, 11.11], [-2.125, 2.27, 11.186], [-9.117, 2.274, 11.158], [-6.96, 3.689, 12.304], [-13.985, 3.824, 12.476], [-6.914, 0.706, 12.316], [-13.95, 0.783, 12.381], [-1.981, 0.783, 12.716], [-8.979, 0.762, 12.615], [-5.443, 2.236, 12.653], [-12.493, 2.308, 12.544], [-4.044, 0.703, 13.074], [-11.063, 0.752, 12.774], [-3.981, 3.73, 13.049], [-10.993, 3.759, 12.929], [-1.767, 2.399, 14.068], [-8.992, 2.269, 14.135], [-1.853, 5.246, 14.114], [-8.845, 5.299, 14.041], [-3.889, 5.407, 14.755], [-10.834, 5.346, 14.356], [-0.302, 3.89, 14.92], [-7.537, 3.655, 14.358], [-5.98, 5.054, 14.44], [-12.832, 5.42, 14.479], [-6.217, 2.001, 14.595], [-12.884, 2.34, 14.574], [-17.236, 7.089, 16.288], [-19.575, 8.713, 16.816], [-12.699, 6.993, 16.715], [-15.034, 8.576, 16.604], [-17.377, 10.13, 16.35], [-19.61, 5.759, 16.707], [-8.041, 6.93, 16.495], [-10.357, 8.515, 16.592], [-12.71, 9.997, 16.706], [-14.966, 5.487, 16.568], [-7.956, 9.965, 16.445], [-10.44, 5.49, 16.406], [-17.305, 5.564, 18.724], [-19.671, 7.092, 18.856], [-12.65, 5.519, 18.832], [-15.038, 7.046, 18.798], [-17.308, 8.57, 18.78], [-19.665, 10.126, 18.853], [-7.996, 5.532, 18.743], [-10.302, 7.033, 18.75], [-12.671, 8.542, 18.846], [-15.046, 10.07, 18.803], [-7.995, 8.549, 18.756], [-10.297, 10.054, 18.741], [-17.341, 7.052, 21.019], [-19.681, 8.562, 21.019], [-12.661, 7.052, 21.019], [-15.001, 8.562, 21.019], [-17.341, 10.072, 21.019], [-19.681, 5.542, 21.019], [-7.982, 7.052, 21.019], [-10.321, 8.562, 21.019], [-12.661, 10.072, 21.019], [-15.001, 5.542, 21.019], [-7.982, 10.072, 21.019], [-10.321, 5.542, 21.019], [-17.341, 5.542, 23.242], [-19.681, 7.052, 23.242], [-12.661, 5.542, 23.242], [-15.001, 7.052, 23.242], [-17.341, 8.562, 23.242], [-19.681, 10.072, 23.242], [-7.982, 5.542, 23.242], [-10.322, 7.052, 23.242], [-12.661, 8.562, 23.242], [-15.001, 10.072, 23.242], [-7.982, 8.562, 23.242], [-10.322, 10.072, 23.242]]}, "structure_relaxed_by_DFT": {"cell_angstrom": [[0.0, 6.04, 0.0], [-14.039, 0.0, 0.0], [0.0, 0.0, 28.742]], "elements": ["Mo", "Mo", "Mo", "Mo", "C", "C", "C", "C", "Mo", "Mo", "Mo", "Mo", "Mo", "Mo", "Mo", "Mo", "C", "C", "C", "C", "Mo", "Mo", "Mo", "Mo", "Mo", "Mo", "Mo", "Mo", "C", "C", "C", "C", "Mo", "Mo", "Mo", "Mo", "Mo", "Mo", "Mo", "Mo", "C", "C", "C", "C", "Mo", "Mo", "Mo", "Mo", "Mo", "Mo", "Mo", "Mo", "C", "C", "C", "C", "Mo", "Mo", "Mo", "Mo", "Mo", "Mo", "Mo", "Mo", "C", "C", "C", "C", "Mo", "Mo", "Mo", "Mo", "Mo", "Mo", "Mo", "Mo", "Mo", "Mo", "Mo", "Mo", "Mo", "Mo", "Mo", "Mo", "Mo", "Mo", "Mo", "Mo", "Mo", "Mo", "Mo", "Mo", "Mo", "Mo", "Mo", "Mo", "Mo", "Mo", "Mo", "Mo", "Mo", "Mo", "Mo", "Mo", "Mo", "Mo", "Mo", "Mo", "Mo", "Mo", "Mo", "Mo", "Mo", "Mo", "Mo", "Mo", "Mo", "Mo", "Mo", "Mo"], "positions_angstrom": [[-6.094, 3.778, 5.5], [-13.114, 3.778, 5.5], [-6.236, 0.759, 5.655], [-13.255, 0.759, 5.655], [-1.283, 0.702, 5.688], [-8.303, 0.702, 5.688], [-4.729, 2.273, 5.515], [-11.748, 2.273, 5.515], [-3.352, 0.756, 6.053], [-10.371, 0.756, 6.053], [-3.399, 3.776, 6.266], [-10.419, 3.776, 6.266], [-1.224, 2.31, 7.119], [-8.244, 2.31, 7.119], [-1.192, 5.34, 7.238], [-8.212, 5.34, 7.238], [-4.725, 5.299, 5.513], [-11.745, 5.299, 5.513], [-6.771, 3.784, 7.381], [-13.79, 3.784, 7.381], [-5.303, 5.31, 7.677], [-12.323, 5.31, 7.677], [-5.309, 2.242, 7.677], [-12.329, 2.242, 7.677], [-3.107, 3.813, 8.815], [-10.127, 3.813, 8.815], [-3.076, 0.716, 8.804], [-10.096, 0.716, 8.804], [-5.149, 0.739, 9.147], [-12.168, 0.739, 9.147], [-1.639, 2.281, 9.147], [-8.659, 2.281, 9.147], [-0.207, 0.736, 9.407], [-7.227, 0.736, 9.407], [-0.174, 3.756, 9.443], [-7.194, 3.756, 9.443], [-4.979, 2.301, 10.598], [-12.04, 2.341, 10.529], [-4.981, 5.311, 10.662], [-12.01, 5.34, 10.633], [-0.069, 5.291, 10.897], [-7.071, 5.268, 10.869], [-3.561, 3.792, 10.985], [-10.584, 3.783, 10.918], [-2.147, 5.322, 11.185], [-9.154, 5.298, 11.11], [-2.124, 2.286, 11.182], [-9.124, 2.267, 11.151], [-6.988, 3.673, 12.268], [-13.995, 3.801, 12.389], [-6.938, 0.714, 12.319], [-13.956, 0.766, 12.363], [-1.98, 0.774, 12.696], [-8.985, 0.739, 12.605], [-5.467, 2.25, 12.611], [-12.513, 2.301, 12.512], [-4.043, 0.723, 13.013], [-11.06, 0.75, 12.772], [-3.99, 3.724, 13.092], [-11.009, 3.732, 12.963], [-1.776, 2.424, 14.037], [-8.958, 2.264, 14.101], [-1.854, 5.238, 14.084], [-8.88, 5.275, 14.044], [-3.902, 5.435, 14.712], [-10.875, 5.356, 14.334], [-0.306, 3.903, 14.913], [-7.512, 3.683, 14.336], [-6.017, 5.135, 14.349], [-12.88, 5.432, 14.418], [-6.205, 2.061, 14.573], [-12.928, 2.345, 14.538], [-17.237, 7.076, 16.241], [-19.531, 8.697, 16.788], [-12.674, 7.031, 16.688], [-15.035, 8.612, 16.583], [-17.368, 10.121, 16.347], [-19.618, 5.742, 16.659], [-8.032, 6.922, 16.414], [-10.331, 8.564, 16.461], [-12.68, 10.028, 16.66], [-14.934, 5.542, 16.52], [-7.945, 9.983, 16.416], [-10.469, 5.527, 16.413], [-17.298, 5.59, 18.657], [-19.658, 7.104, 18.798], [-12.638, 5.544, 18.785], [-15.018, 7.065, 18.745], [-17.286, 8.592, 18.733], [-19.662, 10.149, 18.79], [-7.981, 5.554, 18.685], [-10.29, 7.055, 18.703], [-12.646, 8.568, 18.795], [-15.028, 10.092, 18.732], [-7.982, 8.567, 18.704], [-10.279, 10.071, 18.672], [-17.326, 7.074, 20.94], [-19.666, 8.584, 20.94], [-12.646, 7.074, 20.94], [-14.986, 8.584, 20.94], [-17.326, 10.094, 20.94], [-19.666, 5.564, 20.94], [-7.967, 7.074, 20.94], [-10.307, 8.584, 20.94], [-12.646, 10.094, 20.94], [-14.986, 5.564, 20.94], [-7.967, 10.094, 20.94], [-10.307, 5.564, 20.94], [-17.326, 5.564, 23.163], [-19.666, 7.074, 23.163], [-12.647, 5.564, 23.163], [-14.986, 7.074, 23.163], [-17.326, 8.584, 23.163], [-19.666, 10.094, 23.163], [-7.967, 5.564, 23.163], [-10.307, 7.074, 23.163], [-12.647, 8.584, 23.163], [-14.986, 10.094, 23.163], [-7.967, 8.584, 23.163], [-10.307, 10.094, 23.163]]}, "notes_on_the_results": {"warnings": ["The ceramic's top, from which the height is taken, is at its highest C, and 0.21 Å above the bare face's. Of the atoms in its outer 1 Å, 2 of 4 C have risen by 0.21 to 0.30 Å, 2 of 8 Mo have risen by 0.20 to 0.27 Å and 1 of 4 C has sunk by 0.37 Å. The rest have kept their heights within 0.1 Å.", "The film lies on a reconstruction that, when bare, is 0.17 J/m² above the other. The work to part assumes that the face has time to rebuild as it's bared, and would be 4.62 J/m² if it hadn't. A film that is laid cold may stay on the lower reconstruction, where it takes 4.33 J/m² to part.", "The face's reconstructions come from short searches, so the film or the bare face may prefer yet another."], "why_null": "work_to_part_by_PET_MAD_J_per_m2 and given_back_as_sides_relax_J_per_m2 weren't calculated for the slabs that give the work to part."}, "run_times": ["search of a film's placings with PET-MAD (120 atoms): 126 s on 16 vCPUs (AMD EPYC).", "r²SCAN+rVV10 relaxation of a slab, 5 runs (48 to 120 atoms): 27 to 816 s each on 16 vCPUs (AMD EPYC, Intel Xeon).", "r²SCAN+rVV10 single point of a bare slab, 2 runs (72 atoms): 27 to 90 s each on 16 vCPUs (AMD EPYC, Intel Xeon).", "r²SCAN+rVV10 single point of a bare film in the DFT code, 2 runs (48 atoms): 35 to 52 s each on 16 vCPUs (AMD EPYC, Intel Xeon).", "r²SCAN+rVV10 single point of a joined cell, 2 runs (120 atoms): 92 to 111 s each on 16 vCPUs (Intel Xeon).", "search of a film's placings with PET-MAD (120 atoms): 142 s on 16 vCPUs (AMD EPYC).", "r²SCAN+rVV10 relaxation of a joined cell (120 atoms): 337 s on 16 vCPUs (AMD EPYC).", "r²SCAN+rVV10 relaxation of a bare slab, 2 runs (72 atoms): 111 to 226 s each on 16 vCPUs (AMD EPYC, Intel Xeon).", "r²SCAN+rVV10 relaxation of a bare film in the DFT code, 2 runs (48 atoms): 90 to 384 s each on 16 vCPUs (AMD EPYC, Intel Xeon)."]}